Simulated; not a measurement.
{"formula": "HfSe3", "space_group": "P2_1/m", "property": "point defect", "of": {"defect": "As on Se's site", "site": ["Se", "2e", 0.6117, 0.25, 0.8307]}, "method": {"name": "r²SCAN+rVV10 supercell at one k-point, searched from several starting structures in PBEsol, corrected for its size, and set against HSE06's band edges", "program": "VASP 6.6.1, with our DFT code for the band edges and the permittivity, and pydefect 0.10.1 for the correction", "known_error": "Twenty-four acceptors' levels were 0.26 eV from measured ones on average, and mostly too deep; formation energies were 0.5 eV off for Schottky and Frenkel pairs, nearly all in halides, and a like calculation of neutral oxygen vacancies was 0.8 eV off."}, "notes": ["Charges from +3 to −1 were calculated, in a supercell of 48 atoms whose images lie 10.3 Å apart. There, at one mean-value k-point, away from Γ, VASP relaxed 17 defect structures with PBEsol, and then, with r²SCAN+rVV10, the best at each charge that the defect held. A relaxation stops, often at its first step in the second functional, once it is predicted to gain under 4 meV more in the first or 8 meV in the second, and that gain is counted. One that runs out of steps may have up to 50 meV left. The size correction (after Kumagai and Oba) uses a static permittivity of 6.7 to 16.5 by axis. Of three sites it is on the one that is lowest at a charge of −1, by 0.01 and 0.71 eV in PBEsol. Its other charges were started only there, and on another site its levels may differ.", "The remaining notes are on the crystal's structure and ground state.", "With spin–orbit coupling a gap in r²SCAN+rVV10 is usually too narrow, so it needn't be nearer the real one than the gap without."], "caution": "Some of these results are doubtful; see the notes after them.", "values": {"host_band_gap_eV": 0.94, "stable_charges": [1, 0, -1], "transition_levels": [{"charges": "+1/0", "above_valence_band_eV": 0.05, "below_conduction_band_eV": 0.9}, {"charges": "0/-1", "above_valence_band_eV": 0.52, "below_conduction_band_eV": 0.43}], "formation_energy_with_fermi_level_at_valence_band_top_eV": {"+3": 1.79, "+2": 1.86, "+1": 1.56, "0": 1.61, "-1": 2.13}, "formation_energy_with_fermi_level_in_mid_gap_eV": 1.61, "growth_for_these_energies": {"favours_the_defect": "most", "chemical_potentials_from_elements_at_0_K_eV": {"As": -0.26, "Se": -0.06}, "in_equilibrium_with": ["solid HfSe₂ from the Materials Project", "solid As₂Se₃ from the Materials Project"]}, "unpaired_electrons": {"+1": 0, "0": 1, "-1": 0}, "capture_of_a_carrier": {"charge_before": -1, "captures": "hole", "zero_phonon_line_eV": 0.52, "relaxation_energy_eV": 0.16, "mean_phonon_energy_meV": 16, "huang_rhys_factor": 9.5, "classical_barrier_to_nonradiative_capture_eV": 0.21, "emission_peak_if_radiative_eV": 0.36, "emission_width_at_300_K_eV": 0.21}}, "structure": {"cell": {"a": 5.404, "b": 3.726, "c": 9.464, "beta": 97.66}, "sites": [["Hf", "2e", 0.214, 0.25, 0.3435], ["Se", "2e", 0.047, 0.25, 0.8259], ["Se", "2e", 0.6117, 0.25, 0.8307], ["Se", "2e", 0.7372, 0.25, 0.4469]], "relaxed_in": "r²SCAN+rVV10", "starting_structure": "a calculated one from the Materials Project"}, "ground_state": {"method": "r²SCAN+rVV10", "program": "our DFT code", "energy_above_hull_meV_per_atom": 0, "magnetic_order": "none"}, "notes_on_the_results": {"notes": ["Aligned by the mean electrostatic potential, HSE06's valence-band top lies 0.20 eV below r²SCAN+rVV10's, and its conduction-band bottom 0.22 eV above r²SCAN+rVV10's, whose gap is 0.52 eV with the supercell's settings. These values leave out spin–orbit coupling, which narrows the ground state's gap by 0.11 eV. Unless it is said below, a deep level stays put while those edges move, so its depth changes by that edge's shift.", "At a charge of −1, it has 2 Se at 2.46 to 2.93 Å and 2 Hf at 2.69 Å, where Se had 2 Se at 2.36 to 3.05 Å and 2 Hf at 2.74 Å. At a charge of 0, with one unpaired electron and 44% of the atoms' spin on one As, it has 1 Se at 2.41 Å and 2 Hf at 2.76 Å, where Se had 1 Se at 2.36 Å and 2 Hf at 2.74 Å. At a charge of +1, it has 2 Se at 2.39 to 2.61 Å and 1 Hf at 2.87 Å, where Se had 1 Se at 2.36 Å and 2 Hf at 2.74 Å, and lies 0.5 Å off the site, and one Se atom has moved 0.8 Å towards the defect's site.", "At a charge of +3 it or the atoms near it can rearrange, but the best such structure that was found misses being stable by 0.22 eV where it comes nearest: it has 3 Se at 2.39 to 2.56 Å, where Se had 1 Se at 2.36 Å and 2 Hf at 2.74 Å, and lies 1.4 Å off the site.", "At a charge of −1 the defect can capture a hole from the valence-band top, which frees 0.52 eV. The atoms then move, by 2.6 amu^½ Å in mass-weighted distance, and give 0.16 eV to phonons, so the emission peaks at 0.36 eV. Of that relaxation, 0.04 eV is the correction for the cell's size, mostly for the ions' polarisation beyond it. The motion and its forces are only those within the cell. By the forces that set off that motion, the phonons' mean energy is 16 meV, and so the Huang–Rhys factor is 9.5. That makes the band 0.12 eV wide at half its height in the cold, and 0.21 eV at 300 K. The two states' parabolas cross 0.21 eV up, which is the classical barrier to capture without light. Any error in HSE06's gap passes into these energies. Stiff modes rule the phonons' mean energy, so the Huang–Rhys factor is a lower bound. In our tests in GaN, this method's emission peaks were 0.15 to 0.9 eV too low.", "At a charge of +2, where it isn't stable, the last carriers may be the band's own, which only so small a cell holds near the defect. The level (+1/0) lies inside r²SCAN's own valence band, and would leave the gap if it moved with that edge to HSE06's. The level (+1/0) lies so near the valence-band top that the charge +1 may not be stable. Only the nearest neighbours are listed, so longer bonds may be left out.", "The remaining notes are on the crystal's structure and ground state.", "At its size, the gap in r²SCAN+rVV10 is typically 20 to 40% too narrow, by our tests, and can be under half the real one."]}, "run_times": {"this_property": ["Our DFT code, r²SCAN single point, 2 runs (8 atoms): 7 s (48 k-points) and 14 s (210 k-points) on 4 vCPUs (AMD EPYC).", "Our DFT code, r²SCAN single point with band energies (8 atoms, 126 k-points, bands at 191 k-points): 7 s on 16 vCPUs (AMD EPYC).", "Our DFT code, r²SCAN single point with band energies, 3 runs (8 atoms): from 10 s (126 k-points, bands at 19 k-points) to 12 s (126 k-points, bands at 24 k-points) on 4 vCPUs (AMD EPYC), summing to 33 s.", "Our DFT code, HSE06 single point with band energies (8 atoms, 80 k-points, bands at 4 k-points): 2.0 min on 16 vCPUs (Intel Xeon).", "Our DFT code, r²SCAN DFPT Γ-point phonons, permittivity and Born charges with their ground state (8 atoms, 126 k-points, 840-point k-mesh for the density and further k-points of its own for the field's response): 11 min on 16 vCPUs (AMD EPYC).", "pydefect, finite-size charge corrections, 19 runs: 2 to 3 s each on 4 vCPUs, summing to 39 s.", "Its runs, timed or not, include those on the perfect crystal, and any on an element, but not those behind its hull of competing phases."]}}